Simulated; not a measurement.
{"formula": "C4H14F6N2O6P2U2", "space_group": "P2_1/c", "property": "effective masses", "method": {"name": "r²SCAN+rVV10 without spin–orbit coupling or phonons, as the bare bands' conductivity masses, averaged over each edge's carriers at 300 K", "program": "The DFT code and BoltzTraP2 26.3.1"}, "notes": ["A carrier's mass is the harmonic mean over directions.", "The distance to the next band is the least at one k-point, among the states within 0.1 eV of the edge.", "A density-of-states mass is that of one band with both spins which would hold as many carriers.", "The moments are held in their order, which a real crystal may have lost at 300 K. Another order, even of nearly the same energy, can halve or double a heavy mass.", "Values are capped at 50 mₑ. A heavier mass is only rough, and the interpolation's noise can make it far too light.", "In reality an actinide's 5f bands are much changed by spin–orbit coupling and by correlation, which are left out, so the figures for any edge that is made of them are only a rough guide.", "Coordinates of k are in the reciprocal axes of the conventional cell.", "The remaining notes are on the crystal's structure and ground state.", "A partly filled 5f shell has several states in r²SCAN, and a calculation can end in one that is up to 0.1 eV per atom above the lowest, with another gap and another ranking of the magnetic orders.", "The ground state's moments on uranium are the spins alone, without the orbital moments that spin–orbit coupling brings. The real moments on uranium, and their order, may be quite different, or they may vanish.", "r²SCAN puts the filled 5f levels of uranium too high and the empty ones too low, so the real gap may be much wider than r²SCAN's.", "With spin–orbit coupling a gap in r²SCAN+rVV10 is usually too narrow, so it needn't be nearer the real one than the gap without.", "r²SCAN+rVV10 can choose the wrong magnetic order, or give one to a crystal that really has none."], "caution": "Some of these results are doubtful; see the notes after them.", "values": {"electron_mass_mₑ": "over 50", "electron_masses_by_direction_mₑ": {"along b": "over 50", "at 3° from the normal to the ab plane": "over 50", "at 3° from a": "over 50"}, "electron_density_of_states_mass_mₑ": 17, "effective_density_of_conduction_states_at_300_K_per_cm3": 1.7e+21, "conduction_bottom_at": "zone-boundary point k = (0.5, 0, 0)", "distance_to_the_next_conduction_band_of_its_spin_eV": 0.0, "distance_to_the_conduction_bottom_of_the_other_spin_eV": 1.02, "hole_mass_mₑ": 29, "hole_masses_by_direction_mₑ": {"at 10° from the normal to the bc plane": 16, "along b": 30, "at 10° from c": "over 50"}, "hole_density_of_states_mass_mₑ": 9.9, "effective_density_of_valence_states_at_300_K_per_cm3": 7.9e+20, "valence_top_at": "Γ", "distance_to_the_next_valence_band_of_its_spin_eV": 0.0, "distance_to_the_valence_top_of_the_other_spin_eV": 2.79}, "structure": {"cell": {"a": 7.277, "b": 10.672, "c": 9.162, "beta": 103.76}, "sites": [["N", "4e", 0.0465, 0.1277, 0.0408], ["H", "4e", 0.0211, 0.5928, 0.6907], ["H", "4e", 0.0209, 0.6389, 0.3721], ["H", "4e", 0.1138, 0.2098, 0.0236], ["H", "4e", 0.1987, 0.6726, 0.6263], ["H", "4e", 0.2643, 0.02, -0.0078], ["H", "4e", 0.2882, 0.0514, 0.1871], ["H", "4e", 0.541, 0.1825, 1.0284], ["U", "4e", 0.2738, 0.0026, 0.5897], ["C", "4e", 0.0955, 0.597, 0.6009], ["C", "4e", 0.1901, 0.0258, 0.0824], ["P", "4e", 0.427, 0.2384, 0.8996], ["O", "4e", 0.2701, 0.1893, 0.4502], ["O", "4e", 0.3421, 0.1318, 0.7936], ["O", "4e", 0.4491, 0.6766, 0.1694], ["F", "4e", 0.0325, 0.6035, 0.9353], ["F", "4e", 0.1396, 0.5952, 0.2457], ["F", "4e", 0.403, 0.5619, 0.8898]], "relaxed_in": "r²SCAN+rVV10", "starting_structure": "a measured one from the Crystallography Open Database"}, "ground_state": {"method": "r²SCAN+rVV10", "program": "dft", "energy_above_hull_meV_per_atom": 68, "magnetic_order": "ferromagnetic", "kind_of_order_is_decided_in_this_method": false}, "notes_on_the_results": {"notes": ["The conduction band comes within 0.02 eV of its bottom at Γ too.", "Electrons, whose edge lies at the zone-boundary point k = (0.5, 0, 0): 63 mₑ along b, 83 at 3° from the normal to the ab plane and 290 at 3° from a, with a harmonic mean of 96. Their band comes within 0.02 eV of that edge at Γ, where the gap counts as direct. Their density-of-states mass, that of one band with both spins which would hold as many carriers as all their valleys do, is 16.9 mₑ. At the edge's own wavevector, the next band of its spin lies 0.05 eV higher. Among the states within 0.1 eV of the edge, that vertical distance falls to zero. The other spin's edge lies about 1.02 eV higher.", "Holes, whose edge lies at Γ: 16.2 mₑ at 10° from the normal to the bc plane, 29.9 along b and 120 at 10° from c, with a harmonic mean of 29.1. Their density-of-states mass, that of one band with both spins which would hold as many carriers as all their valleys do, is 9.94 mₑ. At the edge's own wavevector, the next band of its spin lies 0.06 eV lower. Among the states within 0.1 eV of the edge, that vertical distance falls to zero. The other spin's edge lies about 2.79 eV lower.", "The gap of these bands, 0.94 eV, is well under HSE06's, 3.37, so their edges may be other states than the real ones, or have other shapes.", "A check of the slopes at some points suggests that the interpolation makes the electrons about 9% too heavy.", "The remaining notes are on the crystal's structure and ground state.", "The magnetic order is undecided, since the lowest states are too close to rank with confidence.", "The gap depends on the order: in r²SCAN+rVV10 and on the same k-points, another state, with opposed spins and no net moment, has a gap that is 0.07 eV wider.", "The ground state's band edges weren't searched for again with spin–orbit coupling, so its gap with that may be too wide."], "on_the_method": {"known_error": "We have no test on magnets or on bands as narrow as its electrons' and holes', whose masses depend strongly on the functional, and whose real carriers often hop as small polarons."}}, "run_times": {"this_property": ["r²SCAN+rVV10 single point with band energies, 5 runs (72 atoms, 64 k-points, spin-polarised): from 58 s (bands at 1 k-point) to 3.1 min (bands at 320 k-points) on 16 vCPUs (AMD EPYC), summing to 10 min.", "BoltzTraP2, band interpolation and Boltzmann transport (72 atoms, 16 bands, 105 irreducible k-points): 3 s on 4 vCPUs (Intel Xeon).", "Together these used 2.8 vCPU-hours."]}}